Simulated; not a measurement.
{"fragment": "Ru(EtCp)", "formula": "RuC7H9", "abbreviations": {"EtCp": "ethylcyclopentadienyl, C7H9"}, "face": "Ru(10-15)", "about": "Part of a network of reactions for the thermal atomic layer deposition of Ru on itself. The slab was cut from the crystal at rev-vdW-DF2's lattice (a = 2.711, c = 4.276 Å), and is 7.2 Å thick, with its lowest 50% of atoms held. It has narrow (0001) terraces, between steps of both close-packed sorts. In rev-vdW-DF2's tests of this slab with Cl, CO and an adatom, a finer k-mesh than the energies' moved an energy of adsorption by up to 0.01 eV (0.6%), a wider cell (where the site was the same) by 0.01 eV (0.6%), and more held layers by 0.13 eV (7.0%), where the percentages are of those energies' mean size.", "method": "Plane-wave PAW DFT. rev-vdW-DF2 made the structures and vibrations, from starts that learned potentials proposed, and r²SCAN+rVV10, optB88-vdW and RPBE are single points on those structures. optB88-vdW is close kin to rev-vdW-DF2, so their agreement shows little, and RPBE has no dispersion, so it binds large fragments too weakly. A star marks what is adsorbed. Each fragment is alone in its cell on a clean face, where a film that grows is crowded and rough. Energies are electronic, with no zero-point energy unless they say so. The slab is Ru80, with its lowest 40 atoms held, in a cell of 1.35 nm² by 25 Å, with a dipole correction. Its k-mesh is 2×2 shifted for structures and 3×3 for energies, which are extrapolated from a Gaussian smearing of 0.2 eV. Each energy had a search for lower electronic states. rev-vdW-DF2's also tested for a magnet, and the other methods have spin only where it found one. Free molecules and solids were relaxed in rev-vdW-DF2 too, in cells and meshes of their own, and each method has one cutoff for them and the slab. Atoms count as bonded within 1.22 times the sum of their covalent radii plus 0.1 Å, and hollows of different stacking aren't told apart. Wavenumbers are with the slab held still, so by the reduced mass the stretch of a bond to one of its atoms is too low, by up to about half where that atom is much the lighter.", "search": "The learned potential PET-MAD relaxed 112 starts, which were made by docking it at random sites. It then tried 96 changes to the lowest. Another learned potential relaxed 144 more starts. DFT relaxed 6 of the proposed structures. Its state came from none of those searches' starts, but from a second search or a saddle's descent.", "known_errors": ["Against 9 binding energies of H, O and small molecules on Ru, Rh and Ir, derived from measurements, the mean absolute error was 0.33 eV (29% of the mean size) in rev-vdW-DF2, 0.49 (43%) in r²SCAN+rVV10, 0.33 (29%) in optB88-vdW and 0.29 (25%) in RPBE. In rev-vdW-DF2, all of them were too strong. RPBE's error is mostly that of NH₃ and two alkanes, which it binds too weakly or not at all. In rev-vdW-DF2, 7 differences between them of over 0.2 eV (0.61 on average) were 25% off, and 100% had the right sign. So rev-vdW-DF2 missed our pass mark (0.2 eV and 25%, with differences under 50% off and 85% right in sign). Trends between faces are barely tested. No measured case had a halogen, a precursor or a large ligand, or was on Mo or a compound.", "In all 26 whole reactions that were checked against tabulated enthalpies (of metal halides, carbonyls and RuO₄), all four methods put the way from the gaseous precursor to the film too far uphill, by a mean 1.6 to 1.9 eV a molecule (47% to 57% of the mean size). Their spread doesn't show this error, and how it's shared among the steps is unknown.", "A random 75 early fragments were searched again, about three times as hard and from another seed. In rev-vdW-DF2 that found a state over 0.1 eV lower (3% of a mean formation energy) in 6 of them, by at most 0.8 eV. The larger ones among them had had about 50 to 65 starts on PET-MAD, where later ones have 112."], "first_starts_that_became_something_else_on_PET-MAD": {"Ru(cyclo[C(CH2CH3)CHCCHCH])* + H*": 1, "RuH(cyclo[C(CH2CH3)CCHCHCH])*": 1}, "formation_energy_eV": {"reaction": "Ru(solid) + 7 CH4(g) → Ru(EtCp)* + 9.5 H2(g)", "rev-vdW-DF2": 4.34, "r²SCAN+rVV10": 4.83, "optB88-vdW": 4.4, "RPBE": 6.8, "range": "2.46 eV, 48% of their mean size (0.49 eV without RPBE)", "signs": "agree"}, "in_rev-vdW-DF2": {"bonded": "Ru to 5 Ru; C to 1 Ru (×4)", "bonds_to_the_slab_Å": {"Ru1–Ru(s)": [2.49, 2.51, 2.51, 2.67, 2.68], "C9–Ru(s)": [2.45], "C12–Ru(s)": [2.31], "C14–Ru(s)": [2.27], "C16–Ru(s)": [2.2]}, "own_bonds_Å": {"C2–C6": 1.53, "C6–C9": 1.51, "Ru1–C10": 2.11, "C9–C10": 1.46, "C10–C12": 1.47, "C12–C14": 1.43, "C9–C16": 1.45, "C14–C16": 1.48}, "bader_charge_e": -0.21, "bader_charges_e": {"Ru1": 0.14, "C2": -0.04, "C6": 0.07, "C9": -0.1, "C10": -0.16, "C12": -0.12, "C14": -0.12, "C16": -0.13}, "work_function_eV": {"clean": 4.87, "with_it": 4.05}, "d_band_centre_of_the_bonded_atoms_when_clean_eV": -1.45, "largest_move_of_a_slab_atom_Å": 0.1, "wavenumbers_cm-1": "63 95 99 112 147 167 177 190 235 288 304 342 389 408 571 587 640 723 735 761 765 793 851 854 948 956 972 1009 1027 1046 1130 1182 1239 1263 1284 1293 1327 1343 1384 1400 1418 1474 2625 2831 2894 2957 2996 3037 3076 3094 3107", "poses_and_their_eV_above_it_on_the_structures_mesh": [["Ru to 5 Ru; C to 1 Ru (×4)", 0.0], ["Ru to 5 Ru", 0.4], ["Ru to 5 Ru", 0.42], ["Ru to 5 Ru", 0.45]], "structure_Å": "Ru1 0.00 0.00 0.52; C2 1.11 3.91 2.33; H3 2.20 4.04 2.14; H4 0.81 4.73 3.00; H5 0.49 4.07 1.40; C6 0.79 2.54 2.90; H7 -0.31 2.40 2.89; H8 1.09 2.53 3.97; C9 1.44 1.34 2.26; C10 0.88 0.00 2.44; H11 0.06 -0.19 3.14; C12 1.95 -0.96 2.19; H13 1.91 -2.00 2.52; C14 3.16 -0.24 1.90; H15 4.16 -0.63 2.04; C16 2.84 1.20 1.93; H17 3.60 1.95 2.17; Ru(s) -0.13 1.45 -1.52; Ru(s) 0.18 -1.41 -1.52; Ru(s) -2.20 -0.22 -0.67; Ru(s) 2.07 1.58 -0.09; Ru(s) 2.39 -1.07 -0.07"}, "notes_on_the_results": {"doubts": ["It has a ring that lies on the slab, and holds its Ru by only one carbon, so it's well on the way to splitting."]}, "run_times": ["a search for a fragment's poses with the learned potential PET-MAD (97 atoms): 764 s on 16 vCPUs (AMD EPYC).", "relaxations with a learned potential, and not DFT (97 atoms): 25 s on one shared H100.", "rev-vdW-DF2 relaxation of a slab, 7 runs (80 to 97 atoms): 45 to 501 s each on 16 vCPUs (AMD EPYC, Intel Xeon).", "rev-vdW-DF2 single point on a slab, with a search for lower electronic states, 3 runs (80 to 97 atoms): 31 to 633 s each on 16 vCPUs (AMD EPYC).", "r²SCAN+rVV10 single point on a slab, with a search for lower electronic states, 2 runs (80 to 97 atoms): 170 to 220 s each on 16 vCPUs (AMD EPYC).", "optB88-vdW single point on a slab, with a search for lower electronic states, 2 runs (80 to 97 atoms): 45 to 87 s each on 16 vCPUs (AMD EPYC).", "RPBE single point on a slab, with a search for lower electronic states, 2 runs (80 to 97 atoms): 39 to 81 s each on 16 vCPUs (AMD EPYC).", "rev-vdW-DF2 force constants of an adsorbate by finite differences in the DFT code, 3 runs (97 atoms): 977 to 2,849 s each on 16 vCPUs (AMD EPYC, Intel Xeon)."]}